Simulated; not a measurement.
{"formula": "ThNi2B2C", "space_group": "I4/mmm", "property": "surface energy and work function", "of": {"face": "(1 0 1)", "termination": "half a plane of Th, with Ni at 0.87 Å beneath it as cut"}, "method": {"name": "r²SCAN on a slab", "program": "dft", "known_error": "In our r²SCAN tests, work functions were 0.2 eV too low on average and up to 0.7 (37 faces of 16 crystals), and five elements' mean surface energies within 21% of measurement; compounds' are untested."}, "notes": ["The slab has no spin, so any moment that Ni would take up at the face is left out.", "The surface stress is rough: in our test on one face of a metal, it went from 0.8 to 1.9 N/m with the mesh and the thickness.", "The cut leaves half of one plane on each side, and a face that ends in a whole plane can have very different values.", "The cut breaks 20.2 Th–Ni (3.12 Å), 10.1 Ni–B (2.10 Å), 10.1 Ni–Ni (2.61 Å), 10.1 Th–C (2.61 Å) and 10.1 Th–Th (3.69 Å) bonds per nm², besides 25.2 Th–B (3.01 to 3.53 Å) contacts, for the two new faces together.", "The slab is bare and stoichiometric. A learned potential (PET-OMat) chose its cut and starting positions, from which r²SCAN relaxed it. A reconstruction may have been missed, and no other thickness was tried.", "The values leave out spin–orbit coupling."], "structure": {"cell": {"a": 3.69, "c": 10.083}, "sites": [["Th", "2a", 0, 0, 0], ["Ni", "4d", 0, 0.5, 0.25], ["B", "4e", 0, 0, 0.3504], ["C", "2b", 0, 0, 0.5]], "relaxed_in": "r²SCAN", "starting_structure": "a calculated one from the Materials Project", "slab": {"atoms": 60, "thickness_A": 17.3, "surface_cell": {"a": 5.68, "b": 7.38, "gamma": 71.0}}}, "values": {"surface_energy_J_per_m2": 1.97, "work_function_eV": 2.44, "tensile_surface_stress_averaged_over_directions_N_per_m": 1.3, "outer_atoms_move_out_from_slab_middle_A": {"Th": -0.26}}, "ground_state": {"method": "r²SCAN", "program": "dft", "energy_above_hull_meV_per_atom": 0, "magnetic_order": "none"}, "notes_on_the_results": {"notes": ["Another cut of this face gives 2.09 J/m², as the mean of its two sides."]}, "run_times": {"this_property": ["The learned potential PET-OMat, first guess at the structure, which DFT may not use (6 atoms): 9 s on 4 vCPUs (AMD EPYC).", "The learned potential PET-OMat, screening and relaxations of candidate slabs, 3 runs (at most 112 atoms): from 39 s (1 face) to 3.9 min (12 faces) on 16 vCPUs (AMD EPYC), summing to 5.5 min.", "r²SCAN relaxation in a fixed cell, 4 runs (cell with vacuum): from 22 s (18 atoms, 100 k-points, 5 steps) to 2.1 min (60 atoms, 35 k-points, 6 steps) on 16 vCPUs (AMD EPYC), summing to 4.0 min.", "r²SCAN single point, 5 runs: from 11 s (18 atoms, 225 k-points, cell with vacuum) to 2.6 min (60 atoms, 80 k-points, cell with vacuum) on 16 vCPUs (AMD EPYC), summing to 5.5 min.", "r²SCAN single point, 3 runs (6 atoms): from 40 s (2,925 k-points) to 75 s (3,080 k-points) on 4 vCPUs (AMD EPYC), summing to 2.9 min.", "Together these used 4.2 vCPU-hours.", "These runs were for 4 cuts of its faces together."]}}